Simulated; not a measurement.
{"material": "amorphous SiO₂/largely crystalline HfO₂ with an oxide layer of Dy, at 3.6×10¹⁴ cations/cm²", "family": "thinner and thicker dipole layers between amorphous silica and largely crystalline hafnia", "design": {"dopant": "Dy", "codopant": null, "share": 50, "cations": 4}, "added_cations_1e14_per_cm2": {"Dy": 3.63}, "method": "Learned potentials made this structure. NEP89 quenched the two films, and PET-MAD relaxed them, and then, with every mass set to 25 u, melted the middle of the stack at 5000 K, held it at 3200 K for 4.5 ps, cooled it to 1400 K in 9 ps and then to 100 K, and relaxed it. r²SCAN in our DFT code at 500 eV (PAW, Γ point, dipole correction) then relaxed it for up to 12 steps, towards 0.12 eV/Å. Atoms tagged 0 stayed where the potentials put them, and those tagged 2 moved as one body. The undoped stacks' and crystalline oxides' values were calculated beforehand in our DFT code, with the same PAW files. A threshold shift is the vacuum step of a blank, which is the same stack with a layer of HfO₂, less this stack's. The learned potential is poor for open 4f shells, so it melted Y in place of Dy, and only the DFT relaxation tells the two apart. There Dy is trivalent, with its 4f electrons held in the core, so their levels are left out of the gap. The blank's layer has as many cations as this one. What HSE06 adds to the blank is taken from a blank with eight. No cell was tested for whether bonds still join the silica to the hafnia.", "check_against_measurements": "At this dose the method failed its check. With La, Al and Y, mean shifts from the blank were 0.165 V off, where predicting no shift gives 0.166, though the three came out in the measured order. From the stack with no layer, which wasn't the check's zero, they were 0.05 V off. The measured values were interpolated or scaled from other doses, and the other elements and quantities are unchecked at this one. Measured with Dy alone, in other stacks: about −0.25 V from a 1 nm cap, of which an unknown share reached the interface (Van Elshocht et al., Journal of Vacuum Science and Technology B 27, 209, 2009).", "limits": "There is no silicon channel, gate metal or fixed charge, and the layer was put at the interface by hand. The potentials have no explicit long-range electrostatics. PET-MAD's energies favour large dipoles more than r²SCAN's do, so it probably exaggerates differences between layers. The slab's free faces can set its gap. The melt's height is fixed by an assumed volume for each oxide, which the added thickness mostly repeats.", "note": "This is one small glass. Its step scatters from glass to glass by 0.6 to 1.2 V, depending on the layer, so only the mean of many is a prediction. A state's shares are as our DFT code divides it among the atoms, and another division would give other shares.", "caution": "Some of these results are doubtful; see the notes after them.", "zero_of_the_shifts": "The blank only adds HfO₂ to HfO₂, which should shift nothing, yet its vacuum step lies 0.21 ± 0.05 V from that of the stack with no layer, for an unknown cause. So the zero of these shifts is unsure by about that much, and those from the blank were mostly more negative than the measured ones. This layer's mean shift is negative from the blank and positive from the stack with no layer, so the calculation doesn't show which way it moves a threshold.", "threshold_shift_of_all_cells_V": {"mean": -0.096, "standard_error": 0.072, "cells": 127, "mean_from_the_stack_with_no_layer": 0.116}, "r2SCAN": {"vacuum_step_hafnia_less_silica_eV": -1.77, "slab_gap_eV": 3.918, "highest_filled_state_shares": {"O": 0.94, "Si": 0.03, "Hf": 0.0, "Dy": 0.03}, "lowest_empty_state_shares": {"O": 0.39, "Si": 0.0, "Hf": 0.61, "Dy": 0.0}, "threshold_shift_V": -0.185, "largest_force_left_eV_per_angstrom": 0.047, "dopants": {"Dy": {"effective_coordination_number": 5.73, "oxygen_bond_angstrom": 2.28, "share_of_its_oxygens_on_Si": 0.45, "share_of_its_oxygens_on_Hf": 0.82}}, "Si_O_Si_bridges": 39, "oxygens_on_one_Si": 19, "O_O_bonds": 0}, "structure_from_the_learned_potentials": {"cell_angstrom": [10.5, 10.5, 28.0], "elements": "O O O O O Si O Si O O O O Si O Si O Si O Si O O O O Si O Si Si Si O Si O O O Si O Si Si O Si Si O O Si O O Si O Si O O O O O O O Si Si O O O O Si O O O O O O Si O O Si O O O O Hf O Hf Hf Hf Hf O O O O O O O Hf O O O O O O Hf O Hf Hf O O O O O O Hf O O O O Hf O Hf O O O Hf O Hf O O O O Hf O O O O O Hf Hf Hf O O Hf Hf O O Hf O Hf Hf Hf Dy O O O Dy Dy O Dy O O", "tags": "1110100010101001100111111110100100011111110100100011001110100000010000101121112222212122212111212212111121221121212122222211221222121111121121121111111111", "positions_angstrom": [[3.898, 2.155, 9.72], [5.484, 7.756, 11.326], [7.607, 6.614, 10.052], [7.817, 4.798, 8.119], [0.147, 5.567, 17.028], [1.522, 1.25, 6.368], [5.402, 3.393, 7.862], [4.64, 0.647, 6.499], [9.26, 4.53, 12.433], [2.52, 8.545, 5.548], [4.308, 4.561, 9.967], [1.077, 5.396, 6.849], [4.124, 0.62, 9.412], [9.558, 6.74, 8.08], [8.636, 4.002, 6.963], [9.287, 1.173, 9.448], [3.097, 9.55, 11.409], [3.071, 0.876, 6.254], [10.462, 2.067, 8.722], [5.168, 8.03, 14.689], [2.703, 8.293, 10.362], [10.266, 7.029, 11.663], [5.533, 2.735, 11.765], [10.181, 5.428, 11.458], [7.36, 2.306, 13.367], [9.466, 8.391, 12.07], [6.359, 1.424, 12.401], [1.106, 8.886, 6.266], [1.188, 4.85, 11.567], [4.436, 5.568, 5.867], [0.708, 10.421, 5.805], [0.792, 2.69, 10.068], [4.964, 9.688, 5.866], [10.241, 6.297, 6.661], [1.336, 2.779, 5.763], [9.637, 6.887, 17.765], [3.156, 4.826, 15.255], [7.208, 0.713, 11.202], [4.256, 3.186, 10.874], [8.821, 0.485, 10.863], [3.446, 8.88, 12.849], [9.68, 5.048, 9.967], [2.011, 4.146, 6.395], [9.273, 9.426, 10.803], [1.316, 8.785, 7.892], [4.153, 4.334, 8.347], [9.524, 1.117, 12.173], [5.995, 3.208, 6.338], [0.04, 7.7, 5.883], [4.352, 5.691, 7.488], [0.841, 2.538, 12.857], [10.273, 9.162, 13.247], [7.597, 3.036, 6.232], [9.241, 5.176, 5.993], [2.777, 10.376, 9.012], [1.414, 3.237, 11.485], [6.891, 7.041, 11.475], [9.753, 3.099, 7.704], [2.233, 6.169, 15.116], [5.626, 4.54, 5.473], [3.855, 8.33, 7.787], [4.02, 8.399, 6.157], [4.667, 7.1, 5.421], [5.421, 1.825, 5.734], [1.115, 1.322, 7.913], [4.433, 10.366, 10.83], [2.792, 3.655, 7.748], [5.012, 0.698, 8.084], [2.661, 8.774, 8.809], [3.067, 4.83, 5.353], [2.995, 3.173, 11.834], [8.626, 5.834, 9.049], [7.956, 7.897, 12.394], [7.51, 2.544, 16.866], [2.274, 2.075, 22.646], [2.469, 0.308, 18.827], [3.934, 9.35, 18.476], [8.236, 6.636, 16.931], [7.524, 8.473, 22.219], [2.272, 5.887, 21.123], [0.523, 8.474, 22.221], [0.524, 3.223, 22.221], [7.524, 7.0, 20.831], [6.515, 4.925, 16.035], [0.523, 9.725, 20.636], [9.262, 0.371, 18.916], [0.524, 1.752, 20.831], [5.774, 7.328, 22.645], [0.524, 4.474, 20.638], [2.125, 6.854, 17.103], [9.271, 9.767, 22.592], [2.54, 3.373, 15.468], [4.454, 0.153, 16.51], [2.396, 0.209, 14.664], [9.272, 2.075, 22.644], [0.363, 7.938, 17.124], [4.024, 8.473, 22.222], [7.522, 1.75, 20.83], [5.972, 1.339, 17.258], [5.773, 5.886, 21.123], [5.878, 8.432, 18.371], [2.221, 8.303, 18.802], [4.617, 2.698, 17.583], [9.914, 1.417, 14.909], [2.273, 7.326, 22.647], [7.617, 10.441, 16.883], [5.772, 0.637, 21.12], [9.273, 7.326, 22.646], [2.242, 5.658, 18.868], [3.713, 8.06, 16.887], [4.021, 4.473, 20.64], [0.601, 9.54, 18.53], [7.523, 9.724, 20.635], [0.57, 4.28, 18.577], [4.021, 9.723, 20.638], [5.475, 5.613, 18.857], [2.271, 9.768, 22.595], [2.272, 0.638, 21.121], [0.524, 7.001, 20.832], [9.273, 0.638, 21.12], [5.773, 2.077, 22.646], [5.772, 4.518, 22.597], [5.458, 0.537, 13.434], [9.236, 8.262, 18.732], [7.523, 3.222, 22.221], [4.023, 1.751, 20.832], [1.876, 0.053, 11.745], [4.023, 6.999, 20.835], [7.521, 4.474, 20.638], [2.27, 4.518, 22.598], [8.342, 4.506, 16.724], [9.273, 5.887, 21.122], [7.595, 9.405, 18.63], [9.788, 3.074, 17.634], [2.15, 3.131, 18.355], [0.801, 0.363, 13.394], [3.968, 4.321, 18.542], [9.273, 4.516, 22.594], [5.862, 0.436, 18.987], [9.268, 1.258, 16.874], [5.774, 9.768, 22.594], [4.292, 9.816, 14.514], [9.368, 2.797, 13.467], [4.023, 3.222, 22.222], [4.399, 6.877, 12.971], [9.457, 5.744, 19.021], [4.35, 4.903, 14.139], [6.446, 5.793, 12.474], [5.679, 6.786, 16.865], [2.507, 1.61, 16.723], [3.796, 5.334, 16.761], [6.513, 4.323, 13.962], [8.755, 4.095, 14.913], [0.586, 0.362, 17.029]]}, "structure_after_r2SCAN": {"cell_angstrom": [10.5, 10.5, 28.0], "elements": "O O O O O Si O Si O O O O Si O Si O Si O Si O O O O Si O Si Si Si O Si O O O Si O Si Si O Si Si O O Si O O Si O Si O O O O O O O Si Si O O O O Si O O O O O O Si O O Si O O O O Hf O Hf Hf Hf Hf O O O O O O O Hf O O O O O O Hf O Hf Hf O O O O O O Hf O O O O Hf O Hf O O O Hf O Hf O O O O Hf O O O O O Hf Hf Hf O O Hf Hf O O Hf O Hf Hf Hf Dy O O O Dy Dy O Dy O O", "tags": "1110100010101001100111111110100100011111110100100011001110100000010000101121112222212122212111212212111121221121212122222211221222121111121121121111111111", "positions_angstrom": [[3.87, 2.155, 9.723], [5.45, 7.855, 11.104], [7.646, 6.76, 9.926], [7.817, 4.798, 8.119], [0.53, 5.788, 16.61], [1.522, 1.25, 6.368], [5.402, 3.393, 7.862], [4.64, 0.647, 6.499], [9.055, 4.532, 12.446], [2.52, 8.545, 5.548], [4.333, 4.56, 9.967], [1.077, 5.396, 6.849], [4.119, 0.625, 9.403], [9.558, 6.74, 8.08], [8.636, 4.002, 6.963], [9.274, 1.159, 9.394], [3.11, 9.532, 11.362], [3.071, 0.876, 6.254], [10.462, 2.067, 8.722], [5.372, 7.851, 14.3], [2.709, 8.257, 10.342], [10.172, 6.983, 11.662], [5.542, 2.683, 11.743], [10.056, 5.389, 11.492], [7.38, 2.238, 13.333], [9.416, 8.381, 12.013], [6.36, 1.351, 12.377], [1.106, 8.886, 6.266], [1.053, 4.805, 11.646], [4.436, 5.568, 5.867], [0.708, 10.421, 5.805], [0.788, 2.701, 10.05], [4.964, 9.688, 5.866], [10.241, 6.297, 6.661], [1.336, 2.779, 5.763], [9.868, 7.007, 17.245], [3.342, 4.893, 14.856], [7.205, 0.674, 11.15], [4.269, 3.18, 10.869], [8.809, 0.442, 10.786], [3.426, 8.808, 12.776], [9.6, 4.995, 9.996], [2.011, 4.146, 6.395], [9.267, 9.388, 10.72], [1.316, 8.785, 7.892], [4.153, 4.334, 8.347], [9.545, 1.08, 12.066], [5.995, 3.208, 6.338], [0.04, 7.7, 5.883], [4.352, 5.691, 7.488], [0.871, 2.466, 12.8], [10.256, 9.121, 13.179], [7.597, 3.036, 6.232], [9.241, 5.176, 5.993], [2.776, 10.373, 9.008], [1.409, 3.23, 11.463], [6.857, 7.162, 11.297], [9.753, 3.099, 7.704], [2.543, 6.298, 14.566], [5.626, 4.54, 5.473], [3.855, 8.33, 7.787], [4.02, 8.399, 6.157], [4.667, 7.1, 5.421], [5.421, 1.825, 5.734], [1.115, 1.322, 7.913], [4.438, 10.371, 10.814], [2.792, 3.655, 7.748], [5.012, 0.698, 8.084], [2.661, 8.774, 8.809], [3.067, 4.83, 5.353], [2.99, 3.25, 11.803], [8.626, 5.834, 9.049], [7.881, 7.955, 12.318], [7.676, 2.68, 17.019], [2.497, 2.133, 22.178], [2.677, 0.379, 18.442], [4.16, 9.487, 18.003], [8.463, 6.748, 16.428], [7.746, 8.531, 21.751], [2.495, 5.944, 20.656], [0.746, 8.532, 21.754], [0.747, 3.28, 21.753], [7.747, 7.058, 20.363], [6.68, 4.956, 15.713], [0.746, 9.782, 20.169], [9.436, 0.404, 18.509], [0.747, 1.809, 20.364], [5.997, 7.386, 22.177], [0.747, 4.532, 20.171], [2.321, 6.999, 16.608], [9.494, 9.825, 22.125], [2.581, 3.543, 15.19], [4.576, 0.25, 16.249], [2.466, 0.157, 14.522], [9.495, 2.133, 22.177], [0.555, 8.131, 16.604], [4.247, 8.531, 21.754], [7.745, 1.808, 20.363], [6.164, 1.428, 16.859], [5.996, 5.944, 20.655], [6.061, 8.499, 17.846], [2.473, 8.369, 18.266], [4.805, 2.821, 17.059], [9.98, 1.306, 14.709], [2.496, 7.384, 22.18], [7.783, 10.581, 16.48], [5.995, 0.695, 20.653], [9.496, 7.384, 22.179], [2.524, 5.786, 18.423], [3.827, 8.359, 16.228], [4.244, 4.53, 20.172], [0.828, 9.624, 18.083], [7.746, 9.782, 20.168], [0.883, 4.422, 18.124], [4.244, 9.781, 20.17], [5.762, 5.671, 18.404], [2.494, 9.826, 22.128], [2.495, 0.696, 20.654], [0.746, 7.059, 20.364], [9.496, 0.696, 20.652], [5.996, 2.135, 22.178], [5.995, 4.576, 22.13], [5.498, 0.434, 13.399], [9.461, 8.32, 18.282], [7.746, 3.28, 21.754], [4.246, 1.808, 20.364], [1.878, 0.024, 11.647], [4.246, 7.057, 20.367], [7.744, 4.531, 20.17], [2.493, 4.575, 22.13], [8.4, 4.581, 16.638], [9.496, 5.945, 20.655], [7.789, 9.441, 18.166], [10.073, 3.222, 17.288], [2.423, 3.221, 18.046], [0.841, 0.283, 13.317], [4.223, 4.436, 18.082], [9.496, 4.574, 22.127], [6.026, 0.481, 18.547], [9.44, 1.423, 16.656], [5.996, 9.826, 22.127], [4.325, 9.601, 14.435], [9.404, 2.707, 13.371], [4.246, 3.28, 21.755], [4.358, 6.779, 12.64], [9.606, 5.777, 18.471], [4.562, 4.8, 13.796], [6.406, 5.824, 12.13], [5.901, 6.89, 16.299], [2.714, 1.721, 16.379], [3.983, 5.507, 16.329], [6.777, 4.408, 13.622], [8.915, 3.916, 14.908], [0.785, 0.58, 16.763]]}, "notes_on_the_results": {"known_limit": "Where our DFT code holds a lanthanide's 4f shell in the core, it uses pslibrary's PAW files with an added f projector. That projector was set by agreement with VASP, so a repeat in VASP isn't wholly independent. "}, "run_times": ["melt and quench of 2 cells with the learned potential PET-MAD, 64 runs (154 atoms): 2,453 to 8,651 s each on 4 vCPUs (AMD EPYC, Intel Xeon).", "r²SCAN relaxation in our DFT code, 128 runs (154 atoms): 119 to 1,497 s each on 16 vCPUs (AMD EPYC, Intel Xeon).", "HSE06 single point in our DFT code, 4 runs (154 atoms): 420 to 805 s each on 16 vCPUs (AMD EPYC, Intel Xeon)."]}